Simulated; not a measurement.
{"formula": "Zr3SnO8", "space_group": "P-43m", "property": "effective masses", "method": {"name": "r²SCAN without spin–orbit coupling or phonons, as the bare bands' conductivity masses, averaged over each edge's carriers at 300 K", "program": "The DFT code and BoltzTraP2 26.3.1", "known_error": "We have no test on bands as narrow as its holes', whose masses depend strongly on the functional, and whose real carriers often hop as small polarons, while in our tests the electrons' masses of 12 semiconductors were 8% off HSE06's."}, "notes": ["The distance to the next band is the least at one k-point, among the states within 0.1 eV of the edge.", "Coordinates of k are in the reciprocal axes of the conventional cell.", "The remaining notes are on the crystal's structure and ground state.", "The gap in r²SCAN is typically 20 to 30% too narrow, by our tests."], "values": {"electron_mass_mₑ": 2.0, "electron_density_of_states_mass_mₑ": 2.9, "effective_density_of_conduction_states_at_300_K_per_cm3": 1.2e+20, "conduction_bottom_at": "Γ", "distance_to_the_next_conduction_band_eV": 0.0, "hole_mass_mₑ": 3.7, "hole_density_of_states_mass_mₑ": 16, "effective_density_of_valence_states_at_300_K_per_cm3": 1.6e+21, "valence_top_at": "near k = (0.5, 0.03, 0.03)", "distance_to_the_next_valence_band_eV": 0.0}, "structure": {"cell": {"a": 5.128}, "sites": [["Zr", "3c", 0, 0.5, 0.5], ["Sn", "1a", 0, 0, 0], ["O", "4e", 0.2219, 0.2219, 0.2219], ["O", "4e", 0.711, 0.711, 0.711]], "relaxed_in": "r²SCAN", "starting_structure": "a calculated one from the Alexandria database"}, "ground_state": {"method": "r²SCAN", "program": "dft", "energy_above_hull_meV_per_atom": 48, "magnetic_order": "none"}, "notes_on_the_results": {"notes": ["Two bands meet at the conduction bottom."]}, "run_times": {"this_property": ["r²SCAN single point with band energies, 2 runs (12 atoms, 5×5×5 k-mesh): 4 s (bands at 1 k-point) and 6 s (bands at 28 k-points) on 4 vCPUs (AMD EPYC).", "r²SCAN single point with band energies, 4 runs (12 atoms, 5×5×5 k-mesh): from 8 s (bands at 154 k-points) to 13 s (bands at 320 k-points) on 16 vCPUs (AMD EPYC), summing to 43 s.", "BoltzTraP2, band interpolation and Boltzmann transport (12 atoms, 11 bands, 389 irreducible k-points): 10 s on 4 vCPUs (AMD EPYC).", "Together these used 13 vCPU-minutes."]}}